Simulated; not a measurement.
{"step": "Mo(C6H6)* → Mo(cyclo[CCHCHCHCHCH])* + H*", "abbreviations": {"C6H6": "benzene, C6H6"}, "face": "Mo₃Si(110)", "about": "Part of a network of reactions for the thermal atomic layer deposition of Mo3Si on itself. The slab was cut from the crystal at rev-vdW-DF2's lattice (a = 4.891 Å), and is 6.7 Å thick, with its lowest 44% of atoms held and Si outermost. In rev-vdW-DF2 it had the lowest surface energy of 15 endings of 5 low-index faces that aren't polar, each in its smallest cell, at chemical potentials midway between those of the film's equilibria with its two neighbouring solids. In rev-vdW-DF2's tests of this slab with Cl, CO and an adatom, a finer k-mesh than the energies' moved an energy of adsorption by up to 0.008 eV (0.5%), a wider cell (where the site was the same) by 0.005 eV (0.3%), and more held layers by 0.05 eV (3.1%), where the percentages are of those energies' mean size.", "method": "Plane-wave PAW DFT in our DFT code. rev-vdW-DF2 made the structures and vibrations, from starts that learned potentials proposed, and r²SCAN+rVV10, optB88-vdW and RPBE are single points on those structures. optB88-vdW is close kin to rev-vdW-DF2, so their agreement shows little, and RPBE has no dispersion, so it binds large fragments too weakly. A star marks what is adsorbed. Each fragment is alone in its cell on a clean face, where a film that grows is crowded and rough. Energies are electronic, with no zero-point energy unless they say so. The slab is Mo48Si24, with its lowest 32 atoms held, in a cell of 1.35 nm² by 25 Å, with a dipole correction. Its k-mesh is 2×2 shifted for structures and 3×3 shifted for energies, which are extrapolated from a Gaussian smearing of 0.2 eV. Each energy had a search for lower electronic states. rev-vdW-DF2's also tested for a magnet, and the other methods have spin only where it found one. Wavenumbers are with the slab held still, so by the reduced mass the stretch of a bond to one of its atoms is too low, by up to about half where that atom is much the lighter. Reactants and products are each at their lowest found, and apart, from runs that aren't among those timed here. Atoms count as bonded within 1.22 times the sum of their covalent radii plus 0.1 Å, and hollows of different stacking aren't told apart.", "search": "The learned potential PET-MAD began 18 scans and 40 guesses with the bonds half made, and refined the lowest, which it also tried at 24 other places. Another learned potential climbed from 32 copies of the lowest tops. DFT tried 1 of the lowest paths, and a lower one may exist. Moves between sites and conformers are taken to be faster than the step. One calculator jumped between all these structures, which is the likely cause of any warning on its trajectory's energy.", "known_errors": ["Against 15 barriers of small molecules on Ru, Rh, Ir and NiAl, derived from measurements (three are those of functionals that match molecular beams, one of them RPBE), the mean absolute error was 0.41 eV (46% of the mean size) in rev-vdW-DF2, 0.50 (55%) in r²SCAN+rVV10, 0.35 (39%) in optB88-vdW and 0.16 (18%) in RPBE. On average rev-vdW-DF2 put the 7 from the gas 0.56 eV (77%) too low, the 5 splittings on the surface 0.29 eV (31%) too low and the 3 recombinations 0.28 eV (22%) too high. In rev-vdW-DF2, 29 differences between them of over 0.2 eV (0.87 on average) were 58% off, and 86% had the right sign. So rev-vdW-DF2 missed our pass mark (0.2 eV and 25%, with differences under 50% off and 85% right in sign). RPBE met it. Trends between faces are barely tested. No measured case had a halogen, a precursor or a large ligand, or was on Mo or a silicide.", "In all 26 whole reactions that were checked against tabulated enthalpies (of metal halides, carbonyls and RuO₄), all four methods put the way from the gaseous precursor to the film too far uphill, by a mean 1.6 to 1.9 eV a molecule (47% to 57% of the mean size). Their spread doesn't show this error, and how it's shared among the steps is unknown.", "A random 162 steps were searched again on PET-MAD alone, about three times as hard and from another seed. In rev-vdW-DF2 its top was over 0.1 eV lower (about 14% of a typical barrier) in 24, and that much higher in 11. Only 10 of the lower ones were converged saddles that lead to the products, and those were at most 0.5 eV lower.", "As a test of the program alone, VASP made r²SCAN+rVV10 single points on the same structures for 1099 steps of smaller fragments without spin. Its barriers differed from our DFT code's by a mean 0.004 eV (0.6% of their mean size), and by at most 0.03."], "outcome": "The top is a saddle that was converged on DFT's forces, with a negative curvature along its mode. DFT relaxations from its two sides gave the structures before and after it. Those could stop at 0.05 eV/Å, so either may be a shelf and no true minimum.", "top_above_the_reactants_eV": {"rev-vdW-DF2": 1.67, "r²SCAN+rVV10": 1.75, "optB88-vdW": 1.75, "RPBE": 1.85, "range": "0.18 eV, 10% of their mean size (0.08 eV without RPBE)"}, "reaction_energy_eV": {"rev-vdW-DF2": 0.54, "r²SCAN+rVV10": 0.52, "optB88-vdW": 0.63, "RPBE": 0.8, "range": "0.28 eV, 45% of their mean size (0.11 eV without RPBE)", "signs": "agree"}, "rates": {"about": "By transition-state theory, at kT/h over the highest in free energy of the top and the two sides, with no tunnelling, diffusion or count of equivalent paths. Where two fragments meet, a constant is per site, and is to be multiplied by both coverages. The adsorbate's atoms vibrate harmonically on a rigid slab, with imaginary modes and those under 50 cm⁻¹ raised to that, which understates the entropy of what is loosely bound.", "°C": [200, 300, 400], "forward": {"rev-vdW-DF2_zero_point_change_to_the_top_eV": -0.19, "rev-vdW-DF2_prefactor_over_the_top_at_300_°C_per_s": "1.5e+12", "log10_rate_constant_per_s": {"rev-vdW-DF2": [-3.7, -0.9, 1.1], "r²SCAN+rVV10": [-4.6, -1.6, 0.5], "optB88-vdW": [-4.6, -1.6, 0.5], "RPBE": [-5.6, -2.5, -0.2], "range": [1.9, 1.6, 1.3], "range_without_RPBE": [0.9, 0.7, 0.6]}}, "backward": {"rev-vdW-DF2_zero_point_change_to_the_top_eV": -0.08, "rev-vdW-DF2_prefactor_over_the_top_at_300_°C_per_s": "1.9e+13", "log10_rate_constant_per_s": {"rev-vdW-DF2": [2.0, 4.0, 5.5], "r²SCAN+rVV10": [0.8, 3.1, 4.6], "optB88-vdW": [2.0, 4.0, 5.5], "RPBE": [2.8, 4.7, 6.0], "range": [2.0, 1.6, 1.4], "range_without_RPBE": [1.2, 0.9, 0.9]}}}, "in_rev-vdW-DF2": {"apart": {"Mo(C6H6)*": "Mo to 3 Mo and 3 Si", "Mo(cyclo[CCHCHCHCHCH])*": "Mo to 3 Mo and 2 Si; C to 1 Si", "H*": "H to 3 Mo"}, "along_the_path": {"before": {"eV_against_the_top_on_the_structures_mesh": -1.55, "parting_C4–H5_Å": 1.09, "bonded": "Mo to 3 Mo and 2 Si"}, "top": {"eV_against_the_top_on_the_structures_mesh": 0.0, "parting_C4–H5_Å": 1.77, "bonded": "Mo to 3 Mo and 2 Si; C to 1 Mo; H to 1 Mo"}, "after": {"eV_against_the_top_on_the_structures_mesh": -0.28, "parting_C4–H5_Å": 2.62, "bonded": "Mo to 4 Mo and 2 Si; C to 1 Mo; H to 2 Mo and 1 Si"}}, "at_the_top": {"bonds_to_the_slab_Å": {"Mo1–Si(s)": [2.49, 2.51], "Mo1–Mo(s)": [2.71, 2.87, 3.38], "C4–Mo(s)": [2.28], "H5–Mo(s)": [1.82]}, "own_bonds_Å": {"Mo1–C2": 2.33, "Mo1–C4": 2.13, "C2–C4": 1.44, "Mo1–C6": 2.25, "C4–C6": 1.45, "Mo1–C8": 2.35, "C6–C8": 1.42, "Mo1–C10": 2.35, "C8–C10": 1.42, "Mo1–C12": 2.38, "C2–C12": 1.42, "C10–C12": 1.42}, "bader_charge_e": -0.13, "bader_charges_e": {"Mo1": 0.63, "C2": -0.11, "C4": -0.35, "C6": -0.11, "C8": -0.1, "C10": -0.11, "C12": -0.1}, "work_function_eV": {"clean": 4.7, "with_it": 4.08}, "d_band_centre_of_the_bonded_atoms_when_clean_eV": -0.36, "largest_move_of_a_slab_atom_Å": 0.3, "wavenumbers_cm-1": "844i 72 91 116 145 190 217 297 334 366 438 464 508 584 599 629 766 821 856 895 917 946 967 992 1021 1121 1133 1240 1321 1367 1381 1444 1446 1477 3049 3049 3085 3095 3111", "structure_Å": "Mo1 0.00 0.00 1.08; C2 -0.78 -1.67 2.51; H3 -0.81 -2.75 2.33; C4 -1.78 -0.83 1.90; H5 -2.93 -1.98 1.17; C6 -1.79 0.55 2.33; H7 -2.59 1.23 2.02; C8 -0.69 1.10 3.04; H9 -0.66 2.17 3.23; C10 0.43 0.29 3.38; H11 1.32 0.73 3.83; C12 0.35 -1.11 3.16; H13 1.17 -1.76 3.46; Mo(s) -1.71 1.43 -1.46; Mo(s) 0.28 0.03 -1.61; Mo(s) -2.20 -1.21 -0.30; Si(s) 0.36 2.28 0.10; Si(s) 0.31 -2.21 -0.02"}}, "run_times": ["a search for a fragment's poses with the learned potential PET-MAD (85 atoms): 554 s on 16 vCPUs (Intel Xeon).", "a search for a step's saddles with the learned potential PET-MAD (85 atoms): 728 s on 16 vCPUs (Intel Xeon).", "rev-vdW-DF2 search for a saddle and its ends in our DFT code, with the learned potential PET-MAD choosing the steps (85 atoms): 1,677 s on 16 vCPUs (Intel Xeon).", "rev-vdW-DF2 relaxation of a slab in our DFT code (72 atoms): 31 s on 16 vCPUs (AMD EPYC).", "rev-vdW-DF2 single point on a slab in our DFT code, with a search for lower electronic states, 3 runs (72 to 85 atoms): 15 to 344 s each on 16 vCPUs (AMD EPYC).", "r²SCAN+rVV10 single point on a slab in our DFT code, with a search for lower electronic states, 2 runs (72 to 85 atoms): 108 to 289 s each on 16 vCPUs (AMD EPYC, Intel Xeon).", "optB88-vdW single point on a slab in our DFT code, with a search for lower electronic states, 2 runs (72 to 85 atoms): 43 to 54 s each on 16 vCPUs (AMD EPYC).", "RPBE single point on a slab in our DFT code, with a search for lower electronic states, 2 runs (72 to 85 atoms): 35 to 91 s each on 16 vCPUs (AMD EPYC, Intel Xeon).", "searches for saddles and their ends with a learned potential, and not DFT (85 atoms): 18 s on one shared H100.", "rev-vdW-DF2 force constants of an adsorbate by finite differences in our DFT code, 3 runs (85 atoms): 399 to 472 s each on 16 vCPUs (AMD EPYC)."]}